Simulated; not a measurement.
{"formula": "Te", "space_group": "P3_121", "property": "Seebeck coefficient against doping and temperature", "of": {"carriers": "electrons"}, "method": {"name": "Boltzmann equation at a constant relaxation time, on r²SCAN's bands with spin–orbit coupling and without rVV10", "program": "The DFT code and BoltzTraP2 26.3.1", "known_error": "In our tests on six undoped semimetals at 300 K, it had the wrong sign in four, and missed the measured coefficients by 9 to 177 μV/K. In our tests on 18 doped crystals with gaps under 1 eV in r²SCAN, it missed 76 measured coefficients by 24 μV/K in the median, and nine in ten by under 100."}, "notes": ["BoltzTraP2 interpolated the bands from 445 k-points that symmetry leaves distinct, and misses further points near the edges by about 3 meV.", "Each mass is that of one parabolic band with as many electrons and the same conductivity or Seebeck coefficient. Those are of the electrons alone, and count the undoped crystal's own among them.", "The values without an axis are for grains of all orientations side by side.", "While one sign of carrier conducts, the coefficient depends on how the relaxation time changes with energy, and not on its length. The second set of values has scattering in proportion to the density of states, which in doped crystals missed measurements by more, nearly always falling short, and sometimes had the wrong sign.", "Doping only moves the Fermi level in the static crystal's bands, which is crude at 10²¹ per cm³. Phonon drag and polarons are left out, and whether the crystal can be so doped or so heated isn't calculated.", "The remaining notes are on the crystal's structure and ground state.", "The ground state's two gaps alone don't show whether spin–orbit coupling has inverted the bands.", "With spin–orbit coupling a gap in r²SCAN+rVV10 is usually too narrow, unless the bands are inverted, so it needn't be nearer the real one than the gap without."], "caution": "Some of these results are doubtful; see the notes after them.", "structure": {"cell": {"a": 4.466, "c": 5.949}, "sites": [["Te", "3a", 0.2649, 0, "1/3"]], "relaxed_in": "r²SCAN+rVV10", "starting_structure": "a measured one from the Crystallography Open Database"}, "values": {"net_doping_per_cm3": [1e+18, 1e+19, 1e+20, 1e+21], "seebeck_coefficient_microvolt_per_K": {"300 K": [-238, -107, -91, -82], "600 K": [-74, -240, -201, -135], "900 K": [48, -61, -271, -174]}, "seebeck_coefficient_with_scattering_by_density_of_states_microvolt_per_K": {"300 K": [-169, -28, 38, -8], "600 K": [-114, -95, 18, 4], "900 K": [-43, -63, -36, 7]}, "seebeck_coefficient_by_axis_microvolt_per_K": {"a": {"300 K": [-231, -103, -93, -81], "600 K": [-97, -239, -200, -132], "900 K": [-11, -111, -272, -171]}, "c": {"300 K": [-248, -112, -89, -85], "600 K": [-43, -241, -203, -139], "900 K": [109, -5, -270, -177]}}, "conductivity_over_relaxation_time_1e18_per_ohm_m_s": {"300 K": [0.27, 2.1, 11, 69], "600 K": [0.64, 1.5, 9.3, 64], "900 K": [2.8, 2.8, 8.1, 60]}, "conductivity_over_relaxation_time_by_axis_1e18_per_ohm_m_s": {"a": {"300 K": [0.25, 1.8, 9.2, 59], "600 K": [0.55, 1.3, 8.1, 55], "900 K": [2.1, 2.2, 6.9, 50]}, "c": {"300 K": [0.32, 2.6, 13, 90], "600 K": [0.82, 1.9, 12, 84], "900 K": [4.1, 3.9, 10, 78]}}, "undoped_seebeck_coefficient_microvolt_per_K": {"300 K": -92, "600 K": -3, "900 K": 60}, "undoped_seebeck_coefficient_with_scattering_by_density_of_states_microvolt_per_K": {"300 K": -165, "600 K": -97, "900 K": -40}, "undoped_seebeck_coefficient_by_axis_microvolt_per_K": {"a": {"300 K": -71, "600 K": -33, "900 K": 1}, "c": {"300 K": -131, "600 K": 36, "900 K": 121}}, "undoped_conductivity_over_relaxation_time_1e18_per_ohm_m_s": {"300 K": 0.046, "600 K": 0.62, "900 K": 2.8}, "undoped_conductivity_over_relaxation_time_by_axis_1e18_per_ohm_m_s": {"a": {"300 K": 0.045, "600 K": 0.53, "900 K": 2.1}, "c": {"300 K": 0.048, "600 K": 0.8, "900 K": 4.1}}, "undoped_carriers_of_each_sign_per_cm3": {"300 K": 1e+17, "600 K": 2.1e+18, "900 K": 1.3e+19}, "fermi_level_above_the_conduction_band_bottom_eV": {"300 K": [0.0, 0.1, 0.23, 0.38], "600 K": [-0.05, 0.03, 0.18, 0.36], "900 K": [-0.07, -0.04, 0.1, 0.32]}, "conductivity_mass_in_electron_masses": {"300 K": [0.1, 0.13, 0.27, 0.41], "600 K": [0.18, 0.2, 0.3, 0.44], "900 K": [0.31, 0.32, 0.36, 0.47]}, "seebeck_mass_in_electron_masses": {"300 K": [0.14, 0.18, 0.7, 2.9], "600 K": [0.33, 0.41, 1.0, 2.6], "900 K": [1.0, 1.1, 1.5, 2.5]}, "highest_power_factor_over_relaxation_time_1e10_W_per_m_K2_s": {"300 K": 47, "600 K": 120, "900 K": 180}, "doping_at_that_power_factor_per_cm3": {"300 K": 1e+21, "600 K": 1e+21, "900 K": 1e+21}, "seebeck_coefficient_at_that_power_factor_microvolt_per_K": {"300 K": -82, "600 K": -135, "900 K": -174}, "with_a_coefficient_of_at_least_100_microvolt_per_K": {"highest_power_factor_over_relaxation_time_1e10_W_per_m_K2_s": {"300 K": 36}, "doping_at_that_power_factor_per_cm3": {"300 K": 5e+20}, "seebeck_coefficient_at_that_power_factor_microvolt_per_K": {"300 K": -100}}, "gap_of_these_bands_eV": 0.14}, "ground_state": {"method": "r²SCAN+rVV10", "program": "dft", "energy_above_hull_meV_per_atom": 0, "magnetic_order": "none"}, "notes_on_the_results": {"notes": ["The undoped crystal's own electrons and holes change the coefficient by 10 μV/K or more up to 10¹⁹ per cm³ at 600 K and up to 10²⁰ at 900 K, and the second set's often at heavier doping and lower temperature too. Those values, of which some even have their sign reversed, hang on the gap, and on giving electrons and holes the same relaxation time. r²SCAN usually makes a gap too narrow. HSE06 gives these bands a gap of 0.37 eV.", "The bands have a gap of 0.14 eV, against a gap of 0.32 eV without spin–orbit coupling. A narrow gap or an overlap can change much with the method, and these results with it.", "Within 0.3 eV of their bottom, the conduction bands have minima at H (2 valleys), at a point near k = (0, 0, 0.42) (2 valleys, with one spin, 0.17 eV higher) and at a point near k = (0, 0, 0.33) (2 valleys, with one spin, 0.25 eV higher). Here k is in the reciprocal axes of the conventional cell. Valleys with a barrier of under 15 meV between them count as one. Where the coupling parts the spins, a valley that is named for a point may lie beside it.", "The undoped values hang on the gap, and the coefficient above all on the assumption that electrons and holes have the same relaxation time. At 900 K the two sets disagree even in its sign, so the bands alone don't settle it.", "The highest power factor is sought among the dopings of 10¹⁷ to 10²¹ per cm³ that give the coefficient the carriers' own sign, and leave the Fermi level within 0.5 eV of the gap. At 300, 600 and 900 K it is still rising at one of those limits. At 300 K its coefficient is under 100 μV/K in size, so the carriers' own conduction of heat would leave a poor thermoelectric.", "The remaining notes are on the crystal's structure and ground state.", "Learned potentials relaxed some other structures of this formula and put them higher, and DFT didn't calculate them, so one may still be lower.", "In r²SCAN+rVV10, a gap as narrow as this crystal's is often half the real one, or less."]}, "run_times": {"this_property": ["r²SCAN single point, 2 runs (3 atoms): 3 s (100 k-points) and 6 s (525 k-points) on 4 vCPUs.", "r²SCAN single point with band energies, 4 runs (3 atoms, 288 k-points): from 4 s (bands at 10 k-points) to 26 s (bands at 132 k-points) on 4 vCPUs, summing to 48 s.", "r²SCAN+SOC single point with band energies, 2 runs (3 atoms, 240 k-points): 24 s (bands at 19 k-points) and 61 s (bands at 60 k-points) on 4 vCPUs.", "r²SCAN+SOC single point with band energies, 2 runs (3 atoms, 240 k-points): 23 s (bands at 198 k-points) and 37 s (bands at 200 k-points) on 16 vCPUs.", "BoltzTraP2, band interpolation and Boltzmann transport (3 atoms, 10 bands, 445 irreducible k-points): 60 s on 4 vCPUs (Intel Xeon).", "BoltzTraP2, band interpolation and search for valleys (3 atoms, 10 bands, 445 irreducible k-points): 53 s on 4 vCPUs (AMD EPYC).", "Together these used 33 vCPU-minutes."]}}